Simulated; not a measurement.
{"material": "a (100) superlattice of anatase TiO₂ and SnO₂, with 1 and 1 planes of cations in turn, stress-free", "wanted": "its energy against competing phases", "series": ["a (hkl) superlattice of anatase TiO₂ and SnO₂, with 1 and 1 planes of cations in turn, stress-free: the layers' plane changes", "a (100) superlattice of anatase TiO₂ and another oxide, with 1 and 1 planes of cations in turn, stress-free: that oxide changes", "a (100) superlattice of anatase TiO₂ and SnO₂, stress-free: the number of planes of each changes"], "method": "Plane-wave PAW DFT in VASP 6.6.1 (a patched build, r10), at 0 K and without spin, in a neutral periodic cell, Ti₄Sn₄O₁₆. It has a cutoff of 600 eV, mostly the GW potentials, a correction for Pulay stress, and 8 k-points, moved a quarter of a step off Γ. The learned potential PET-MAD searched for distortions from 34 shaken starts, and PBEsol relaxed its lowest minimum. Each functional relaxed the atoms and the lattice itself, and went on downhill wherever a vibration at Γ was unstable, alone or with a strain, whose stiffness was taken from the learned potential. So only distortions with this cell's period were tried. Each other phase has its own search and relaxations, in a cell and on a k-mesh of its own. HSE06's energies are for the r²SCAN+rVV10 structures, as PBEsol's on a fine k-mesh plus the hybrid's change from it on a coarse one.", "definitions": "A formula unit is that of the undoped host, TiO₂, with its share of any added or missing atoms. Energies have no zero-point or thermal part, and no surfaces. A cell's framework is the bonds of the cations on Ti's sites, up to 1.3 times each one's mean length. The cell counts as its phase while it keeps most of the ideal framework's bonds, gains few others, and keeps roughly its shape, so it may be tilted, distorted, or rebuilt around a dopant. Coordinations are Hoppe's effective ones. Other compounds of these elements, which weren't tried, may lie lower.", "known_errors": ["Against measurements, where the first method is judged by marks that were set beforehand.", "The enthalpy from undoped rutile to anatase, brookite and α-PbO₂-type TiO₂, in r²SCAN+rVV10, PBEsol, the LDA and HSE06: 3 changes are off by 169%, 287%, 240% and 305% of their mean size (mark 50%); the sign is right in 0, 0, 0 and 0 of 3 (mark 100%). That misses.", "No superlattice has a check against measurements.", "No energy of splitting has a check against measurements.", "In four cases, finer k-meshes moved these energies by up to 1.5 meV per formula unit (6% of that difference), and HSE06's by up to 4 meV (1% of that one).", "The learned potential slightly favours polar forms. Of the first 135 cells that were searched again from another seed, two ended lower, by 1 and 4 meV per formula unit. "], "a_formula_unit_could_split_into": {"anatase TiO₂": 0.5, "rutile SnO₂": 0.5}, "its energy over the compounds into which it could split, in meV per formula unit": {"r²SCAN+rVV10": 235.3, "PBEsol": 190.7, "LDA": 219.0, "HSE06": 184.2, "methods_agree_on_the_sign": "yes"}, "each_phase_in_r²SCAN+rVV10": {"anatase": {"space_group": "Pmma", "a_b_c_A": [3.835, 3.9, 10.009], "volume_per_formula_unit_A3": 37.43, "mean_bond_A_and_coordination": {"Sn": [2.036, 5.9], "Ti": [1.968, 6.0]}, "framework's_bonds": {"ideal": 48, "lost": 0, "new": 0}, "largest_shift_from_an_ideal_site_A": 0.19, "HSE06_gap_eV": 3.65}, "anatase TiO₂": {"space_group": "I4_1/amd", "a_b_c_A": [3.775, 3.775, 9.528], "volume_per_formula_unit_A3": 33.94, "mean_bond_A_and_coordination": {"Ti": [1.945, 6.0]}, "framework's_bonds": {"ideal": 48, "lost": 0, "new": 0}, "largest_shift_from_an_ideal_site_A": 0.0, "HSE06_gap_eV": 3.69}, "rutile SnO₂": {"space_group": "P4_2/mnm", "a_b_c_A": [4.747, 4.747, 3.201], "volume_per_formula_unit_A3": 36.07, "mean_bond_A_and_coordination": {"Sn": [2.061, 6.0]}, "framework's_bonds": {"ideal": 48, "lost": 0, "new": 0}, "largest_shift_from_an_ideal_site_A": 0.01, "HSE06_gap_eV": 2.91}}, "run_times": ["a search with the learned potential PET-MAD, 3 runs (24 atoms): 56 to 94 s each on 16 vCPUs (AMD EPYC).", "PBEsol permittivity and Born charges by perturbation theory in Quantum ESPRESSO (24 atoms): 2,088 s on 16 vCPUs (Intel Xeon).", "PBEsol forces on displaced atoms in Quantum ESPRESSO, 3 runs (24 atoms): 440 to 504 s each on 16 vCPUs (AMD EPYC, Intel Xeon)."]}